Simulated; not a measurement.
{"formula": "Na2MnZr2S6", "space_group": "C2/m", "property": "altermagnetism and spin splitting", "method": {"name": "r²SCAN", "program": "dft", "known_error": "Its classing of a given order agreed with a second analysis for all 137 antiferromagnets in our tests, so it is as sure as the calculated order and structure."}, "notes": ["These values belong to the calculated collinear order, which may well not be the real one, and another order would have others.", "The remaining notes are on the crystal's structure and ground state.", "r²SCAN can choose the wrong magnetic order, or give one to a crystal that really has none."], "caution": "The crystal's structure or ground state is in some doubt; see the notes after the results.", "structure": {"cell": {"a": 6.418, "b": 11.214, "c": 7.015, "beta": 107.5}, "sites": [["Na", "4g", 0, 0.1642, 0], ["Mn", "2c", 0, 0, 0.5], ["Zr", "4h", 0, 0.3337, 0.5], ["S", "4i", 0.2647, 0, 0.2865], ["S", "8j", 0.2398, 0.1705, 0.7157]], "relaxed_in": "r²SCAN", "starting_structure": "a calculated one from the Alexandria database"}, "values": {"is_altermagnet": false, "largest_spin_moment_within_a_sphere_μB": 4.35}, "ground_state": {"method": "r²SCAN", "program": "dft", "energy_above_hull_meV_per_atom": 1, "magnetic_order": "antiferromagnetic"}, "notes_on_the_results": {"notes": ["In the calculated order, spins are opposed in all of the Mn–Mn pairs at 6.42 Å and in half at 6.46 Å. The real crystal's pattern can be another.", "It isn't an altermagnet, since a translation takes one spin's atoms to the other's, which makes the two spins' bands the same at every k-point. None of the orders that were searched is one.", "The remaining notes are on the crystal's structure and ground state.", "Without a U, the gap in r²SCAN of a compound with moments on an open d shell can be several times too narrow."]}}